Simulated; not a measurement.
{"property": "core-level binding energies and their shifts (XPS)", "surface": "bare α-Al₂O₃(0001)", "species": "Hhfac (hexafluoroacetylacetone (enol)), adsorbed whole. 1 of its O is bonded to 1 Al of the surface; 1 of its C is bonded to 1 O of the surface; 2 of its F are each bonded to 1 Al of the surface. Within the slab 1 Al–O bond opened.", "structure_from": "r²SCAN+rVV10 in our DFT code relaxed it, after a search with a learned potential. It's the lowest structure found in which the adsorbate stays whole, but the search also met a lower product of a reaction. In that functional it lies at -1.72 eV from the clean slab and the free adsorbate.", "series": ["Core levels after adsorption of Hhfac on bare oxides, changing the oxide", "Core levels after adsorption of Hhfac on α-Al₂O₃(0001), changing how the surface is ended"], "slab": "The slab was cut from the bulk crystal, with 4 Al–O₃–Al layers, of which the lowest is held. Its back is bare and relaxed. Here its cell has 56 Al, 86 O, 5 C, 6 F and 2 H in all, on 1.37 nm², which makes 0.73 of the added species per nm².", "definition": "A binding energy is the energy that takes one electron out of that atom's core shell, with the other electrons relaxed and the nuclei held, as in the main line of an X-ray photoelectron spectrum (XPS). It counts from the clean face's vacuum level, with the substrate's own lines held where they are on the clean face, as spectra are aligned in practice. A measured spectrum counts from the sample's Fermi level, and so lies several eV lower, so it's the distances between the lines here, the substrate's included, that compare with one. A shift is this line less the other, so that a positive one is a higher binding energy. Its initial-state part is the change in the depth of the shell's Kohn–Sham level without a hole, and its final-state part is the rest, which is negative where the hole is better screened. Satellites, multiplets and vibrations are left out.", "method": "Plane-wave PAW DFT in VASP 6.6.1, in r²SCAN, HSE06 and PBEsol, all on that one structure, with a cutoff of 450 eV, real-space projectors, Gaussian smearing of 0.05 eV, the Γ point, and the Coulomb kernel cut off across the vacuum. The PAW files are Al_GW, O, C, F and H. Each energy is the difference of two self-consistent total energies, with and without the hole (ΔSCF). The hole is spherical and has no spin, and the rest of the core is frozen. The runs have no spin. The electron leaves the slab. Our own classical correction turns the thin slab, with a hole in every cell, into a thick solid with one hole. It treats the hole as a charge in a layered dielectric (after Komsa and Pasquarello, Phys. Rev. Lett. 110, 095505, 2013), whose permittivity is the slab's own answer to a field in r²SCAN. With a hole the bands' fillings are held, with few or no empty bands, so VASP's warnings of too few bands and of their order are expected. The energy is minimised until a step gains under 3 meV, or for at most 16 steps (twice, if those still gain over 30), in PBEsol from the ground state's orbitals, and then in each other functional from the last one's. That aims at the state which grows out of the ground state, though where the hole pulls an empty level down, electrons can drift into it. Charges are Bader's, from critic2, and count the hole's own. They're only a rough guide to a shift, since a hole makes its atom's basin swell, and the border between two atoms of one element moves easily. So a species' gain of Bader electrons overstates what the hole draws from the slab, most of all where its atom is bonded to the surface. A bond here is a distance within about 0.4 Å of the sum of two covalent radii.", "scale": "The calculation gives only differences, so each functional is made to match one measured line of each element, which no shift depends on: F 1s at 694.31 eV in HF gas (as given by Beach, 1985); O 1s at 539.9 eV in H2O gas (as given by Ozaki et al., 2016); C 1s at 290.84 eV in CH4 gas (as given by Wang and Chong, 2025); Al 2p3/2 at 72.7 eV from the Fermi level in aluminium (as given by Preobrajenski et al., 2021), with HSE06 made to match r²SCAN on AlCl3 gas instead. ", "known_errors": "Our lab check was on OH, water and small molecules on oxides, half of them on TiO₂. r²SCAN missed 14 measured shifts between two lines of one element in one sample by 0.30 eV on average, or 11% of their mean size (HSE06 by 0.31 eV and PBEsol by 0.29 eV), and by 1.1 at most, and had the right sign in 14 of the 14 of 0.2 eV or more. It missed 4 distances between lines of unlike elements by 0.34 eV on average, or 0.16% (HSE06 by 0.26 eV and PBEsol by 0.53 eV), and by 0.5 at most. That met our own marks. It had no case like this one, with such a species on this sort of substrate, so these values' errors may be larger. The scale of Al is set in a metallic crystal, and carries over to other materials less well. On such scales r²SCAN's binding energies of gases were off from measurements by -0.1 to +0.1 eV for Sn, -1.2 to -0.3 eV for Ti, -1.1 to -0.3 eV for Cr, +0.3 to +0.4 eV for Fe and +0.2 to +0.9 eV for Co (at most 0.3%), and no other element was tested. A distance between such a line and another element's has that error too, and shifts between like compounds should be surer. On the molecules by which we chose the PAW files, r²SCAN's shifts differed on average from those of all-electron PySCF, whose whole core relaxes, by 0.03 eV for F (3%; 8 molecules; 0.01 eV in the final-state part alone), 0.03 eV for O (2%; 8 molecules; 0.05 eV in the final-state part alone), 0.05 eV for C (1%; 10 molecules; 0.03 eV in the final-state part alone) and 0.15 eV for Al (6%; 6 molecules; 0.09 eV in the final-state part alone). In tests on a few insulators and semiconductors, a line moved by 0.03 eV on average and 0.16 at most with the holes twice as far apart, at the same coverage (21 holes, in PBEsol); by 0.03 eV on average and 0.10 at most with a thicker slab (9 holes, in PBEsol); by 0.01 eV on average and 0.08 at most with a finer k-mesh (15 holes, in PBEsol); by 0.03 eV on average and 0.13 at most with a cutoff of 600 eV and exact projectors (9 holes, in r²SCAN). Between our thin slabs of one compound, the distance of the substrate's own lines from each other varies by up to about 0.4 eV (0.7 in SrTiO₃). No shift of a surface species from a free molecule was checked against measurements, and such a one also has the error of the face's vacuum level. The lines are for this coverage, and include the field of the species in the other cells. In three PBEsol tests outside metals, a quarter of the coverage moved a line by 0.14 to 0.37 eV, or 14 to 27% of the species' change to the vacuum level. A line also depends on its structure: bonds 0.02 Å shorter moved one molecule's Hf 4f by 0.22 eV.", "substrate": {"about": "Its own lines are of a hole on one atom near the clean slab's middle, which is only 3 Å under its outermost atoms, moved by their initial-state shifts to the mean of that element's atoms there.", "binding_energy_eV": {"Al 2p3/2": {"r²SCAN": 78.69, "HSE06": 78.57, "PBEsol": 78.47}, "O 1s": {"r²SCAN": 535.34, "HSE06": 535.24, "PBEsol": 535.46}}, "electronic_permittivity_in_the_slab's_middle_in_r²SCAN": 3.2, "change_of_the_vacuum_level_from_the_clean_face's_in_r²SCAN_eV": 0.01}, "lines": [{"line": "F 1s", "atom": "F1", "which_is": "F in Hhfac, bonded to C, and to Al of the surface", "atoms_like_it_with_itself": 2, "bond_lengths_ang": {"C": [1.47], "surface Al": [1.98]}, "height_over_the_clean_face's_outermost_heavy_atom_ang": 2.1, "binding_energy_eV": {"r²SCAN": 693.78, "HSE06": 693.76, "PBEsol": 693.69}, "shifts": [{"from": "free Hhfac's F bonded to C (the weighted mean of 4 such atoms, at 694.49 eV in r²SCAN, which lie from 694.42 to 694.63)", "eV": {"r²SCAN": -0.71, "HSE06": -0.77, "PBEsol": -0.76}, "initial-state_part_in_r²SCAN_eV": 0.8}], "in_r²SCAN": {"bader_charge_without_and_with_the_hole_e": [-0.69, 0.02], "species'_gain_of_bader_electrons_with_the_hole": 0.14, "range_of_the_like_atoms'_initial-state_shifts_from_this_one_eV": [0.0, 0.18], "correction_for_the_hole's_images_already_included_eV": 2.49}}, {"line": "O 1s", "atom": "O2", "which_is": "O in Hhfac, bonded to C, and to Al of the surface", "atoms_like_it_with_itself": 1, "bond_lengths_ang": {"C": [1.39], "surface Al": [1.81]}, "hydrogen_bonds": ["accepted from O, 1.69 Å from the H"], "height_over_the_clean_face's_outermost_heavy_atom_ang": 2.2, "binding_energy_eV": {"r²SCAN": 537.4, "HSE06": 537.36, "PBEsol": 537.46}, "shifts": [{"from": "the substrate's own line", "eV": {"r²SCAN": 2.06, "HSE06": 2.12, "PBEsol": 2.0}, "initial-state_part_in_r²SCAN_eV": 1.52, "final-state_part_in_r²SCAN_eV": 0.54}, {"from": "free Hhfac's O bonded to C", "eV": {"HSE06": -1.55, "PBEsol": -1.48}, "initial-state_part_in_r²SCAN_eV": -0.96, "final-state_part_in_r²SCAN_eV": -0.55}], "in_r²SCAN": {"bader_charge_without_and_with_the_hole_e": [-1.31, -0.74], "species'_gain_of_bader_electrons_with_the_hole": 0.22, "correction_for_the_hole's_images_already_included_eV": 2.46}}, {"line": "C 1s", "atom": "C3", "which_is": "C in Hhfac, bonded to O and 2 C, and to O of the surface", "atoms_like_it_with_itself": 1, "bond_lengths_ang": {"O": [1.39], "C": [1.5, 1.56], "surface O": [1.46]}, "height_over_the_clean_face's_outermost_heavy_atom_ang": 1.8, "binding_energy_eV": {"r²SCAN": 294.31, "HSE06": 294.46, "PBEsol": 294.22}, "shifts": [{"from": "free Hhfac's C bonded to O and 2 C (the one at 294.47 eV in r²SCAN, 1.23, 1.43 and 1.54 Å from its heavy neighbours)", "eV": {"r²SCAN": -0.15, "HSE06": -0.27, "PBEsol": -0.14}, "initial-state_part_in_r²SCAN_eV": 0.85, "final-state_part_in_r²SCAN_eV": -1.0}], "in_r²SCAN": {"bader_charge_without_and_with_the_hole_e": [1.12, -0.01], "species'_gain_of_bader_electrons_with_the_hole": 0.56, "correction_for_the_hole's_images_already_included_eV": 2.46}}, {"line": "F 1s", "atom": "F4", "which_is": "F in Hhfac, bonded to C", "atoms_like_it_with_itself": 4, "bond_lengths_ang": {"C": [1.32]}, "height_over_the_clean_face's_outermost_heavy_atom_ang": 4.3, "binding_energy_eV": {"r²SCAN": 694.16, "HSE06": 694.17, "PBEsol": 694.08}, "shifts": [{"from": "free Hhfac's F bonded to C (the weighted mean of 5 such atoms, at 694.49 eV in r²SCAN, which lie from 694.41 to 694.63)", "eV": {"r²SCAN": -0.33, "HSE06": -0.36, "PBEsol": -0.37}, "initial-state_part_in_r²SCAN_eV": 0.47, "final-state_part_in_r²SCAN_eV": -0.8}], "in_r²SCAN": {"bader_charge_without_and_with_the_hole_e": [-0.65, 0.07], "species'_gain_of_bader_electrons_with_the_hole": 0.14, "range_of_the_like_atoms'_initial-state_shifts_from_this_one_eV": [-0.05, 0.05], "correction_for_the_hole's_images_already_included_eV": 2.71}}, {"line": "O 1s", "atom": "O5", "which_is": "O in Hhfac, bonded to H and C", "atoms_like_it_with_itself": 1, "bond_lengths_ang": {"H": [0.99], "C": [1.33]}, "hydrogen_bonds": ["donated to O, 1.69 Å from the H"], "height_over_the_clean_face's_outermost_heavy_atom_ang": 3.5, "binding_energy_eV": {"r²SCAN": 538.73, "HSE06": 538.69, "PBEsol": 538.69}, "shifts": [{"from": "the substrate's own line", "eV": {"r²SCAN": 3.39, "HSE06": 3.45, "PBEsol": 3.22}, "initial-state_part_in_r²SCAN_eV": 2.54, "final-state_part_in_r²SCAN_eV": 0.85}, {"from": "free Hhfac's O bonded to H and C", "eV": {"r²SCAN": -1.7, "HSE06": -1.73, "PBEsol": -1.71}, "initial-state_part_in_r²SCAN_eV": -0.95, "final-state_part_in_r²SCAN_eV": -0.75}], "in_r²SCAN": {"bader_charge_without_and_with_the_hole_e": [-1.21, -0.72], "species'_gain_of_bader_electrons_with_the_hole": 0.17, "correction_for_the_hole's_images_already_included_eV": 2.59}}, {"line": "C 1s", "atom": "C6", "which_is": "C in Hhfac, bonded to 3 F and C", "atoms_like_it_with_itself": 2, "bond_lengths_ang": {"F": [1.3, 1.32, 1.47], "C": [1.56]}, "height_over_the_clean_face's_outermost_heavy_atom_ang": 2.5, "rerun": "So r²SCAN and HSE06 were run again from r²SCAN's own ground state, which stops sooner, with less of that transfer, and those are the values here. Where a transfer is real, the first value may be the better one. PBEsol's correction for the images takes the new dipole too. At first r²SCAN gave 297.89 eV.", "doubt": "Its energy was slow to settle, probably as electrons drifted into a level that the hole pulls down. So every functional's value may include some or all of that transfer, and a measured line may be split, or lie higher. ", "binding_energy_eV": {"r²SCAN": 298.0, "HSE06": 298.31, "PBEsol": 297.73}, "shifts": [{"from": "free Hhfac's C bonded to 3 F and C (the one at 298.76 eV in r²SCAN, 1.32, 1.34, 1.35 and 1.54 Å from its heavy neighbours)", "eV": {"r²SCAN": -0.76, "HSE06": -0.74, "PBEsol": -0.82}, "initial-state_part_in_r²SCAN_eV": 0.43, "final-state_part_in_r²SCAN_eV": -1.19}], "in_r²SCAN": {"bader_charge_without_and_with_the_hole_e": [1.76, 0.91], "species'_gain_of_bader_electrons_with_the_hole": 0.23, "range_of_the_like_atoms'_initial-state_shifts_from_this_one_eV": [0.0, 0.18], "correction_for_the_hole's_images_already_included_eV": 2.5}}, {"line": "C 1s", "atom": "C7", "which_is": "C in Hhfac, bonded to O and 2 C", "atoms_like_it_with_itself": 1, "bond_lengths_ang": {"O": [1.33], "C": [1.34, 1.5]}, "height_over_the_clean_face's_outermost_heavy_atom_ang": 2.9, "binding_energy_eV": {"r²SCAN": 292.43, "HSE06": 292.54, "PBEsol": 292.36}, "shifts": [{"from": "free Hhfac's C bonded to O and 2 C (the one at 294.33 eV in r²SCAN, 1.31, 1.36 and 1.52 Å from its heavy neighbours)", "eV": {"r²SCAN": -1.9, "HSE06": -1.94, "PBEsol": -1.9}, "initial-state_part_in_r²SCAN_eV": -0.96, "final-state_part_in_r²SCAN_eV": -0.94}], "in_r²SCAN": {"bader_charge_without_and_with_the_hole_e": [0.48, -0.51], "species'_gain_of_bader_electrons_with_the_hole": 0.23, "correction_for_the_hole's_images_already_included_eV": 2.53}}, {"line": "C 1s", "atom": "C8", "which_is": "C in Hhfac, bonded to H and 2 C", "atoms_like_it_with_itself": 1, "bond_lengths_ang": {"H": [1.08], "C": [1.34, 1.5]}, "height_over_the_clean_face's_outermost_heavy_atom_ang": 2.2, "binding_energy_eV": {"r²SCAN": 290.11, "HSE06": 290.18, "PBEsol": 290.13}, "shifts": [{"from": "free Hhfac's C bonded to H and 2 C", "eV": {"r²SCAN": -1.68, "HSE06": -1.66, "PBEsol": -1.68}, "initial-state_part_in_r²SCAN_eV": -0.58, "final-state_part_in_r²SCAN_eV": -1.1}], "in_r²SCAN": {"bader_charge_without_and_with_the_hole_e": [0.21, -1.19], "species'_gain_of_bader_electrons_with_the_hole": 0.17, "correction_for_the_hole's_images_already_included_eV": 2.55}}, {"line": "O 1s", "atom": "O9", "which_is": "surface O bonded to 2 Al, and to C of the species", "atoms_like_it_with_itself": 1, "bond_lengths_ang": {"Al": [1.86, 1.97], "species C": [1.46]}, "height_over_the_clean_face's_outermost_heavy_atom_ang": 0.3, "binding_energy_eV": {"r²SCAN": 537.41, "HSE06": 537.39, "PBEsol": 537.46}, "shifts": [{"from": "the substrate's own line", "eV": {"r²SCAN": 2.07, "HSE06": 2.16, "PBEsol": 2.0}, "initial-state_part_in_r²SCAN_eV": 1.96, "final-state_part_in_r²SCAN_eV": 0.11}], "in_r²SCAN": {"bader_charge_without_and_with_the_hole_e": [-1.36, -0.81], "correction_for_the_hole's_images_already_included_eV": 2.35}}, {"line": "Al 2p3/2", "atom": "Al10", "which_is": "surface Al bonded to 3 O, and to O of the species", "atoms_like_it_with_itself": 1, "bond_lengths_ang": {"O": [1.7, 1.71, 1.86], "species O": [1.81]}, "height_over_the_clean_face's_outermost_heavy_atom_ang": 0.5, "binding_energy_eV": {"r²SCAN": 79.04, "HSE06": 78.96, "PBEsol": 78.88}, "shifts": [{"from": "the substrate's own line", "eV": {"r²SCAN": 0.34, "HSE06": 0.39, "PBEsol": 0.4}, "initial-state_part_in_r²SCAN_eV": -0.06, "final-state_part_in_r²SCAN_eV": 0.4}], "in_r²SCAN": {"bader_charge_without_and_with_the_hole_e": [2.48, 2.95], "correction_for_the_hole's_images_already_included_eV": 2.29}}, {"line": "Al 2p3/2", "atom": "Al11", "which_is": "surface Al bonded to 3 O, and to F of the species", "atoms_like_it_with_itself": 2, "bond_lengths_ang": {"O": [1.7, 1.7, 1.7], "species F": [1.98]}, "height_over_the_clean_face's_outermost_heavy_atom_ang": 0.2, "binding_energy_eV": {"r²SCAN": 79.01, "HSE06": 78.97, "PBEsol": 78.87}, "shifts": [{"from": "the substrate's own line", "eV": {"r²SCAN": 0.32, "HSE06": 0.4, "PBEsol": 0.4}, "initial-state_part_in_r²SCAN_eV": -0.13, "final-state_part_in_r²SCAN_eV": 0.45}], "in_r²SCAN": {"bader_charge_without_and_with_the_hole_e": [2.48, 2.97], "range_of_the_like_atoms'_initial-state_shifts_from_this_one_eV": [0.0, 0.17], "correction_for_the_hole's_images_already_included_eV": 2.25}}, {"line": "Al 2p3/2", "atom": "Al12", "which_is": "surface Al bonded to 5 O", "atoms_like_it_with_itself": 1, "bond_lengths_ang": {"O": [1.81, 1.86, 1.86, 1.86, 1.88]}, "height_over_the_clean_face's_outermost_heavy_atom_ang": -1.5, "binding_energy_eV": {"r²SCAN": 78.98, "HSE06": 78.88, "PBEsol": 78.77}, "shifts": [{"from": "the substrate's own line", "eV": {"r²SCAN": 0.28, "HSE06": 0.31, "PBEsol": 0.3}, "initial-state_part_in_r²SCAN_eV": 0.15, "final-state_part_in_r²SCAN_eV": 0.13}], "in_r²SCAN": {"bader_charge_without_and_with_the_hole_e": [2.51, 2.96], "correction_for_the_hole's_images_already_included_eV": 2.14}}], "agreement_of_the_functionals": {"shifts_whose_sign_they_agree_on": 14, "shifts_whose_sign_they_disagree_on": 0, "their_mean_span": "0.08 eV, or 7% of the shifts' mean size"}, "clean_face's_top_atoms'_binding_energies_in_r²SCAN_eV": ["Al bonded to 3 O, 0.0 Å deep: 79.04", "O bonded to 3 Al, 0.1 Å deep: 535.48", "Al bonded to 6 O, 1.0 Å deep: 78.19", "Al bonded to 6 O, 1.3 Å deep: 78.65"], "structure": {"about": "In Å, with z along the outward normal. The atoms with lines are numbered, and the rest of the species and the slab's nearest atoms follow.", "cell_ang": [[12.576, 0.0, 0.0], [-6.288, 10.891, 0.0], [0.0, 0.0, 22.0]], "atoms": ["F1 0.00 0.00 0.00", "O2 -3.41 1.36 0.11", "C3 -2.08 1.30 -0.30", "F4 -0.33 4.71 2.27", "O5 -3.06 3.57 1.39", "C6 -1.41 0.07 0.38", "C7 -1.83 3.48 0.87", "C8 -1.29 2.50 0.15", "O9 -2.18 1.17 -1.74", "Al10 -3.99 1.61 -1.58", "Al11 -0.20 4.73 -1.84", "Al12 -2.01 -0.63 -3.54", "C -1.03 4.73 1.15", "F -1.75 5.83 1.10", "F -0.03 4.87 0.12", "F -1.36 0.24 1.69", "F -1.92 -1.11 0.14", "H -0.27 2.55 -0.18", "H -3.50 2.73 1.10", "O 1.32 4.08 -2.22", "O -0.50 6.35 -2.23", "O -1.47 3.67 -2.26", "O -5.10 0.52 -2.24", "O -4.10 3.20 -2.20", "O -1.63 -2.17 -4.42", "O -0.89 0.63 -4.33", "O -3.58 -0.06 -4.36", "O -0.65 -1.03 -2.33", "O -3.16 -1.41 -2.27", "Al -1.10 2.13 -3.08", "Al 0.63 -0.01 -1.88", "O 0.39 1.64 -2.23", "Al -0.21 -2.60 -3.10", "Al -4.71 -1.00 -3.09", "O -2.53 2.51 -4.29", "Al 2.45 5.19 -3.08", "O -6.73 2.52 -2.19", "O 1.07 5.67 -4.37", "Al -5.60 3.62 -3.08", "Al -2.03 6.74 -3.08", "Al -2.93 -3.09 -2.11", "O -1.76 5.30 -4.37", "O -4.22 -4.17 -2.21"]}, "run_times": ["the ground state of a slab in VASP, in PBEsol and then r²SCAN and then HSE06, with its answer to a field (155 atoms): 1,963 s on 16 vCPUs (Intel Xeon).", "a core hole of a slab in VASP, in PBEsol and then r²SCAN and then HSE06, 12 runs (155 atoms): 1,016 to 3,212 s each on 16 vCPUs (AMD EPYC, Intel Xeon).", "a core hole of a slab in VASP, in r²SCAN and then HSE06 (155 atoms): 2,093 s on 16 vCPUs (AMD EPYC)."]}